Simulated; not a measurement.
{"formula": "Mg3TeSe2", "space_group": "Cc", "property": "Bader charges", "method": {"name": "r²SCAN+rVV10, with Bader's analysis of the density", "program": "our DFT code", "known_error": "In our tests on over 100 crystals, our DFT code's and VASP's mean charges of an element differed by 0.01 e in the median, and by about 0.3 e at most, in perchlorates, where our DFT code's match a calculation with all the electrons."}, "notes": ["A Bader charge is not an oxidation state: in a salt it's usually smaller, and in an alloy it also counts how the atoms share the space.", "Our own script averages the atoms' charges, and gives any maximum of the density on a bond between two like atoms of a non-metal or metalloid to those atoms.", "The values leave out spin–orbit coupling.", "The remaining notes are on the crystal's structure and ground state.", "The gap in r²SCAN+rVV10 is typically 20 to 30% too narrow, by our tests.", "With spin–orbit coupling a gap in r²SCAN+rVV10 is usually too narrow, so it needn't be nearer the real one than the gap without."], "values": {"mean_charges_e": {"Mg": 1.64, "Te": -1.59, "Se": -1.66}, "mean_basin_volumes_Å3": {"Mg": 7.1, "Te": 55.6, "Se": 46.5}}, "structure": {"cell": {"a": 7.461, "b": 12.939, "c": 7.452, "beta": 109.3}, "sites": [["Mg", "4a", 0, 0.0824, 0], ["Mg", "4a", 0.0262, 0.239, 0.5018], ["Mg", "4a", 0.031, 0.4057, 0.0222], ["Te", "4a", 0.3934, 0.086, 0.1308], ["Se", "4a", 0.3928, 0.2544, 0.6339], ["Se", "4a", 0.3947, 0.4175, 0.1332]], "relaxed_in": "r²SCAN+rVV10", "starting_structure": "a calculated one from the Alexandria database"}, "ground_state": {"method": "r²SCAN+rVV10", "program": "our DFT code", "energy_above_hull_meV_per_atom": 27, "magnetic_order": "none"}, "run_times": {"this_property": ["Our DFT code, r²SCAN+rVV10 single point with Bader charges (12 atoms, 5×5×5 k-mesh): 14 s on 16 vCPUs (AMD EPYC)."]}}